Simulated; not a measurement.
{"formula": "Ti5Ta4W2", "space_group": "P-1", "property": "magnetic ground state among collinear orders", "method": {"name": "r²SCAN", "program": "dft", "known_error": "On metals with no moment on V to Ni or in an f shell in our tests, it told rightly whether a magnet has a net moment or is an antiferromagnet in 4 of 7, gave moments to 7 of 18 that have no magnetic order, and made weak magnets' moments several times too large. Its competing phases and elements may have used any of our builds. Put on one zero, their energies agreed within 0.13 meV per atom in nine of ten, but about one magnetic run in fifty ended in another state."}, "notes": ["The moments are spins alone, and a site's is that within a sphere whose radius is about 0.4 of its atom's shortest bond.", "A label such as Ti1 counts that element's sites, in the structure's order.", "The values with spin–orbit coupling rest on a further run, with no atom moved and the spins started along c. All the others leave it out."], "caution": "Some of these results are doubtful; see the notes after them.", "values": {"magnetic_order": "antiferromagnetic", "kind_of_order_is_decided_in_this_method": true, "net_moment_μB_per_formula_unit": 0.0, "site_moments_μB": {"Ti1": [0.38, -0.38], "Ti2": [0.32, -0.32], "Ti3": [0.46, -0.46], "Ta2": [0.04, -0.04]}, "with_spin_orbit": {"sizes_of_spin_moments_μB": {"Ti": {"from": 0.3, "to": 0.45}}}, "without_it_on_the_same_k_points": {"sizes_of_spin_moments_μB": {"Ti": {"from": 0.31, "to": 0.46}}}, "list_of_orders": [{"order": "spins opposed in none of the Ti1–Ti1 pairs at 2.81 Å, all of the Ti2–Ti3 pairs at 2.82 Å and none of the Ti2–Ti2 pairs at 4.64 Å", "energy_meV_per_magnetic_atom": 0}, {"order": "spins opposed in none of the Ti1–Ti1 pairs at 2.81 Å, all of the Ti2–Ti3 pairs at 2.82 Å and all of the Ti2–Ti2 pairs at 4.64 Å (0.3 μB on Ti)", "energy_meV_per_magnetic_atom": 0.8}, {"order": "the ground state's order (spins opposed in all of the Ti1–Ti1 pairs at 2.81 Å, none of the Ti2–Ti3 pairs at 2.82 Å and none of the Ti2–Ti2 pairs at 4.64 Å)", "energy_meV_per_magnetic_atom": 2.1}]}, "structure": {"cell": {"a": 2.842, "b": 7.092, "c": 9.54, "alpha": 92.17, "beta": 95.62, "gamma": 98.17}, "sites": [["Ti", "1a", 0, 0, 0], ["Ti", "2i", 0.0274, 0.8125, 0.4435], ["Ti", "2i", 0.4769, 0.0799, 0.2745], ["Ta", "2i", 0.2108, 0.6378, 0.9113], ["Ta", "2i", 0.2874, 0.4594, 0.3612], ["W", "2i", 0.3754, 0.2748, 0.8217]], "relaxed_in": "r²SCAN", "starting_structure": "a calculated one from the Alexandria database"}, "ground_state": {"method": "r²SCAN", "program": "dft", "energy_above_hull_meV_per_atom": 80}, "notes_on_the_results": {"notes": ["By their coarse meshes of k-points, the list's energies can be several meV off.", "Spins are parallel out to 2.79 Å, and opposed in all of the Ti1–Ti1 pairs at 2.84 Å and in all of the Ti2–Ti2 pairs at 2.84 Å. DFT often gives a metal weak moments that the real one lacks, so this one's may not be real.", "This is the lowest state found from 36 collinear starts. The list's distances and energies, per Ti, are from rougher runs with fewer k-points, on the structure relaxed from parallel spins. With the two compared states relaxed and with the full k-points, this state lies 1.1 meV per Ti below the state that parallel spins led to. The order that is lowest in the list ends 1.1 meV per Ti above this one. Some spins of a parallel start turned over by themselves, so there is no relaxed parallel state to compare with. The list leaves out further states, from +2.9 up."]}}